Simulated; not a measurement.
{"material": "amorphous Co₆₅Fe₁₅B₁₃Ta₇", "nominal_atomic_percent": {"B": 13.0, "Co": 65.0, "Fe": 15.0, "Ta": 7.0}, "how_its_cells_were_made": "The learned potential PET-OMat-S 1.0 cooled 4 melts of about 100 atoms (starting temperature 2800 to 3200 K) at 76 to 87 K/ps, with its pressure corrected to DFT's, to 45% of their starting temperature, and then to 300 K in a few ps. VASP, in r²SCAN at one k-point, with collinear spin from a ferromagnetic start, then relaxed each glass's atoms and volume at 0 K. So fast a quench leaves more disorder than a real glass has, and the composition may really crystallise or unmix.", "cell": "Number 2 of 4. One cell's values scatter about the glass's.", "atoms_in_the_cell": {"B": 13, "Co": 66, "Fe": 15, "Ta": 7}, "structure": {"method": "A learned potential's quench, relaxed in r²SCAN by VASP.", "cubic_cell_side_angstrom": 10.297, "positions_angstrom": {"B": [[2.49, 7.13, 2.26], [6.35, 4.75, 6.97], [4.07, 3.91, 3.65], [5.37, 6.26, 1.97], [8.19, 5.17, 10.19], [3.5, 8.87, 8.49], [9.96, 6.11, 3.01], [1.06, 3.03, 3.18], [2.23, 2.15, 10.22], [5.57, 0.94, 5.78], [9.59, 4.61, 6.5], [5.42, 1.23, 0.63], [4.64, 9.12, 3.4]], "Co": [[4.67, 5.03, 0.05], [9.41, 8.99, 0.13], [4.1, 2.11, 6.62], [1.8, 8.33, 7.64], [9.12, 4.38, 1.77], [0.36, 9.89, 8.55], [3.39, 0.67, 0.95], [0.41, 4.21, 8.29], [9.75, 3.88, 4.14], [8.24, 1.55, 8.37], [4.43, 1.24, 2.83], [1.32, 3.67, 6.19], [6.83, 5.17, 1.4], [7.92, 1.9, 4.85], [1.7, 1.06, 2.78], [4.48, 5.58, 7.65], [1.0, 0.64, 0.4], [4.29, 7.8, 1.59], [1.33, 7.33, 3.94], [2.33, 5.81, 8.4], [5.53, 2.61, 4.48], [9.31, 7.93, 3.63], [7.64, 4.28, 5.47], [4.14, 4.35, 5.69], [10.16, 5.94, 5.1], [6.24, 8.18, 7.92], [5.31, 3.63, 8.28], [8.58, 6.83, 9.11], [7.48, 3.46, 3.11], [0.84, 9.81, 4.38], [3.96, 7.62, 6.94], [8.04, 9.5, 1.97], [8.66, 6.81, 1.43], [2.67, 9.18, 2.88], [0.07, 5.46, 10.25], [9.25, 3.31, 9.89], [6.9, 0.08, 7.01], [3.63, 5.27, 2.17], [2.81, 2.45, 4.5], [2.64, 8.79, 5.42], [0.62, 2.87, 1.11], [9.01, 1.12, 0.41], [0.53, 7.52, 9.4], [4.34, 10.06, 7.17], [9.42, 1.78, 2.63], [5.85, 6.35, 5.76], [6.67, 2.52, 6.8], [5.74, 5.09, 3.67], [0.29, 1.77, 4.72], [9.43, 0.33, 6.47], [6.32, 0.12, 4.05], [7.75, 8.69, 5.65], [9.41, 2.65, 6.63], [6.44, 5.76, 8.97], [2.23, 4.18, 10.29], [5.61, 9.78, 1.71], [0.13, 9.66, 2.16], [8.14, 4.3, 8.05], [0.58, 7.44, 1.65], [5.3, 3.29, 2.0], [4.31, 7.25, 9.37], [7.1, 0.02, 9.96], [4.18, 2.65, 10.15], [3.84, 0.32, 4.79], [5.51, 1.31, 8.59], [2.13, 6.37, 6.01]], "Fe": [[8.05, 5.74, 3.68], [2.12, 4.72, 4.25], [2.48, 6.38, 0.32], [2.87, 3.01, 2.02], [2.81, 3.26, 8.17], [4.86, 9.61, 9.77], [8.78, 10.17, 4.15], [8.54, 8.99, 8.12], [0.51, 1.93, 8.66], [7.04, 1.38, 2.15], [5.38, 8.81, 5.51], [10.26, 8.35, 5.99], [1.17, 5.06, 2.11], [0.19, 6.34, 7.48], [2.84, 0.7, 8.82]], "Ta": [[6.82, 3.1, 10.24], [6.63, 7.81, 3.33], [3.96, 6.9, 4.13], [2.26, 8.87, 0.23], [8.08, 6.54, 6.65], [1.79, 0.82, 6.53], [6.63, 7.73, 0.29]]}}, "density": {"method": "The volume that VASP's r²SCAN gave after the learned potential's quench.", "known_error": "Against 31 measured amorphous metals it was 3% high on average, and its root-mean-square error in a change was 9%.", "g_per_cm3": 9.33}}